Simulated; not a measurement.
{"material": "amorphous Al₂Ba₂O₅ on monolayer MoS₂", "family": "amorphous insulators on monolayer channels", "design": {"channel": "MoS2", "host": "Al", "guest": "Ba", "share": 0.5, "nitrogen": 0}, "what": "one cell of amorphous Al₂Ba₂O₅", "formula": "Al24Ba24O60", "method": "Quenched from the melt with the learned potential PET-MAD, which also gave the vibrations, and relaxed with its cell in r²SCAN (our DFT code). The gap with vibrations is from one snapshot, so its difference from the gap at rest is noisy. A gap is at Γ. It passes over one filled level for every 20 anions, and up to as many empty ones that are spread over fewer than ten atoms. Our DFT code is version 0.2.0, and VASP is version 6.6.1, in our patched build r10. PET-MAD gives forces in two ways, as the gradient of its energy and by a quicker direct prediction, which needn't agree with it. This cell was quenched with the gradient, and the glasses in the method's own check against measurements with the direct forces. The optical permittivity is from r²SCAN in VASP.", "check_against_measurements": {"summary": "This method failed its check, against 20 barriers for holes by photoemission on MoS₂ and WS₂ of one or more layers. A change of insulator was 1.31 eV off (root mean square), where 0.5 was allowed and predicting no change gives 1.28. The values were 1.0 eV off, and the worst, one each of TiO₂ and ZnO, 2.5 eV. Three changes of channel on silica were 0.95 eV off, against 0.57. Six conduction edges by internal photoemission were from 0.4 eV too low to 1.4 eV too high. These figures are from before hydrogen was tethered to the anions in the melt. The channel's gap, which the barrier for electrons subtracts, is unchecked, as are the density, the permittivity and the bonds.", "properties": {}}, "caveats": ["By our own rule, a cell is partly crystallised if its cations' strongest Bragg peak is over half a perfect crystal's. Glassy ones have 0.15 to 0.4 of it, and some lie between.", "The hybrid's gaps of these glasses can miss those of real films by about 2 eV either way. Silica's is 9.9 eV against a measured 8.9 (Afanas'ev and Stesmans, 2000)."], "quench_ps": 13.8, "partly_crystallised": false, "density_g_cm3": 4.313, "optical_permittivity_zz": 2.98, "gap_ev": {"r2scan": 3.243, "hse06": 4.092, "dielectric_dependent_pbe0": 5.511, "dielectric_dependent_pbe0_with_vibrations": 5.14}, "cations": {"Al": {"anions_around": 4.0, "median_bond_angstrom": 1.767}, "Ba": {"anions_around": 6.167, "median_bond_angstrom": 2.771}}, "largest_force_left_ev_angstrom": 0.042, "structure_from_learned_potential": {"lattice_angstrom": [[12.472, 0.0, 0.0], [0.0, 12.472, 0.0], [0.0, 0.0, 12.472]], "sites_fractional": [["O", 0.7986, 0.6929, 0.7052], ["O", 0.8973, 0.5322, 0.5997], ["Al", 0.8426, 0.2118, 0.0129], ["O", 0.0081, 0.4286, 0.7716], ["O", 0.429, 0.4124, 0.6321], ["Ba", 0.3254, 0.4184, 0.4392], ["O", 0.0712, 0.9006, 0.7502], ["Ba", 0.4653, 0.2063, 0.6586], ["O", 0.4583, 0.0353, 0.3355], ["Al", 0.7447, 0.2747, 0.2401], ["O", 0.4818, 0.8589, 0.4767], ["Ba", 0.714, 0.4668, 0.0377], ["O", 0.2565, 0.9503, 0.875], ["Ba", 0.1367, 0.2088, 0.8855], ["O", 0.8102, 0.3314, 0.3553], ["Ba", 0.2548, 0.5109, 0.7223], ["O", 0.2566, 0.5291, 0.1119], ["Ba", 0.046, 0.6173, 0.4484], ["Ba", 0.85, 0.9541, 0.907], ["O", 0.9459, 0.9719, 0.3464], ["O", 0.8623, 0.9834, 0.7062], ["O", 0.6297, 0.8498, 0.7553], ["Ba", 0.5777, 0.9843, 0.8797], ["Al", 0.3503, 0.9392, 0.9854], ["Ba", 0.2995, 0.953, 0.4575], ["Al", 0.1202, 0.9056, 0.8859], ["O", 0.9888, 0.905, 0.1461], ["Ba", 0.5333, 0.6685, 0.3971], ["Ba", 0.7717, 0.9449, 0.2126], ["O", 0.3376, 0.4513, 0.9244], ["Al", 0.2339, 0.6057, 0.2254], ["Al", 0.8902, 0.2642, 0.4482], ["Ba", 0.0354, 0.2867, 0.1922], ["Al", 0.3037, 0.0148, 0.7505], ["Al", 0.4988, 0.5313, 0.6632], ["O", 0.2108, 0.299, 0.0757], ["O", 0.6471, 0.5139, 0.6796], ["O", 0.4424, 0.014, 0.7456], ["O", 0.0927, 0.7439, 0.5846], ["Al", 0.7674, 0.5907, 0.6156], ["O", 0.332, 0.7143, 0.2393], ["O", 0.1979, 0.5364, 0.3394], ["Ba", 0.6471, 0.4014, 0.4794], ["Al", 0.1675, 0.8134, 0.6774], ["O", 0.8235, 0.2972, 0.1256], ["O", 0.627, 0.3395, 0.1978], ["O", 0.2247, 0.7138, 0.7603], ["Al", 0.4572, 0.1642, 0.3948], ["Al", 0.6954, 0.1154, 0.4109], ["O", 0.8236, 0.1364, 0.4778], ["Al", 0.952, 0.0701, 0.4423], ["O", 0.263, 0.1472, 0.7345], ["O", 0.1751, 0.8976, 0.2999], ["Al", 0.0192, 0.0272, 0.0819], ["O", 0.003, 0.1977, 0.3938], ["O", 0.0267, 0.1351, 0.7348], ["O", 0.4112, 0.0631, 0.0131], ["O", 0.4258, 0.2586, 0.2961], ["Ba", 0.5434, 0.228, 0.0137], ["Al", 0.4728, 0.4972, 0.9064], ["O", 0.4947, 0.4683, 0.3335], ["Ba", 0.1447, 0.2077, 0.5768], ["O", 0.4415, 0.8385, 0.9491], ["O", 0.4503, 0.6204, 0.5698], ["Ba", 0.9606, 0.7078, 0.0748], ["O", 0.6547, 0.2913, 0.6771], ["Al", 0.9985, 0.0084, 0.6829], ["Al", 0.0551, 0.9569, 0.2617], ["O", 0.079, 0.782, 0.9349], ["Ba", 0.7426, 0.8618, 0.5924], ["Ba", 0.4421, 0.7959, 0.6846], ["O", 0.6723, 0.9795, 0.4217], ["O", 0.2626, 0.916, 0.6532], ["Al", 0.661, 0.396, 0.7669], ["O", 0.4609, 0.5811, 0.791], ["Al", 0.916, 0.4196, 0.8801], ["Al", 0.4931, 0.3682, 0.2361], ["O", 0.3475, 0.1698, 0.4845], ["Al", 0.9864, 0.4277, 0.6301], ["O", 0.9102, 0.5358, 0.9602], ["Al", 0.3016, 0.408, 0.0587], ["O", 0.5902, 0.8457, 0.2684], ["O", 0.584, 0.1916, 0.4554], ["O", 0.734, 0.1574, 0.9412], ["O", 0.9371, 0.2904, 0.9401], ["Ba", 0.2709, 0.6871, 0.9601], ["O", 0.0319, 0.0262, 0.5465], ["O", 0.758, 0.8153, 0.0148], ["Ba", 0.5076, 0.7469, 0.118], ["O", 0.1369, 0.7044, 0.1817], ["O", 0.4282, 0.3689, 0.1105], ["O", 0.5653, 0.3919, 0.8739], ["O", 0.7823, 0.4076, 0.8346], ["Ba", 0.6705, 0.6932, 0.863], ["O", 0.9241, 0.3149, 0.5724], ["O", 0.5411, 0.5754, 0.0022], ["Al", 0.548, 0.9289, 0.3737], ["O", 0.0635, 0.0146, 0.9524], ["O", 0.7106, 0.6175, 0.4925], ["Al", 0.2307, 0.8105, 0.2036], ["O", 0.2773, 0.8861, 0.0944], ["O", 0.0964, 0.0791, 0.1892], ["O", 0.9029, 0.0999, 0.0714], ["Ba", 0.986, 0.6623, 0.7655], ["O", 0.116, 0.4445, 0.5752], ["Ba", 0.3067, 0.1229, 0.1774], ["Ba", 0.8303, 0.2005, 0.7295], ["O", 0.7208, 0.1413, 0.2737]]}, "structure_after_r2scan": {"lattice_angstrom": [[12.028, -0.483, -0.208], [-0.483, 12.271, -0.209], [-0.208, -0.209, 12.817]], "sites_fractional": [["O", 0.8085, 0.7162, 0.7209], ["O", 0.8772, 0.5344, 0.6025], ["Al", 0.8225, 0.2166, 0.0131], ["O", 0.9907, 0.4204, 0.7633], ["O", 0.4436, 0.4078, 0.5961], ["Ba", 0.3256, 0.3873, 0.4239], ["O", 0.0691, 0.9054, 0.7443], ["Ba", 0.491, 0.2106, 0.6559], ["O", 0.4471, 0.0227, 0.3374], ["Al", 0.7688, 0.2762, 0.2473], ["O", 0.4828, 0.8648, 0.4865], ["Ba", 0.67, 0.4196, 0.042], ["O", 0.2598, 0.95, 0.885], ["Ba", 0.1332, 0.2358, 0.8983], ["O", 0.8558, 0.333, 0.355], ["Ba", 0.2564, 0.5821, 0.6537], ["O", 0.2884, 0.5311, 0.1264], ["Ba", 0.0368, 0.6117, 0.4417], ["Ba", 0.8502, 0.8991, 0.8541], ["O", 0.9565, 0.9695, 0.3375], ["O", 0.8664, 0.9926, 0.681], ["O", 0.6485, 0.8812, 0.7751], ["Ba", 0.6093, 0.9902, 0.9414], ["Al", 0.3566, 0.9092, 0.9856], ["Ba", 0.2798, 0.9291, 0.4599], ["Al", 0.1143, 0.9103, 0.8843], ["O", 0.9649, 0.9079, 0.1284], ["Ba", 0.5182, 0.6666, 0.408], ["Ba", 0.7553, 0.9343, 0.2051], ["O", 0.3336, 0.4156, 0.9374], ["Al", 0.2201, 0.5925, 0.2297], ["Al", 0.9181, 0.2577, 0.449], ["Ba", 0.0571, 0.3098, 0.2144], ["Al", 0.3192, 0.033, 0.78], ["Al", 0.4964, 0.5306, 0.6585], ["O", 0.228, 0.2913, 0.096], ["O", 0.646, 0.5327, 0.6871], ["O", 0.4639, 0.0435, 0.7967], ["O", 0.1492, 0.7561, 0.5632], ["Al", 0.763, 0.614, 0.6279], ["O", 0.3053, 0.7144, 0.2735], ["O", 0.1634, 0.5028, 0.3192], ["Ba", 0.6785, 0.4022, 0.4822], ["Al", 0.1758, 0.8332, 0.6798], ["O", 0.8448, 0.2926, 0.1337], ["O", 0.6555, 0.3555, 0.2417], ["O", 0.2102, 0.7365, 0.7712], ["Al", 0.4634, 0.1533, 0.3993], ["Al", 0.7092, 0.1089, 0.403], ["O", 0.8453, 0.1252, 0.4662], ["Al", 0.976, 0.0639, 0.4395], ["O", 0.2892, 0.1697, 0.7775], ["O", 0.1737, 0.9124, 0.2629], ["Al", 0.9871, 0.0316, 0.0593], ["O", 0.0408, 0.1987, 0.4116], ["O", 0.0457, 0.1437, 0.7284], ["O", 0.4194, 0.0337, 0.0368], ["O", 0.434, 0.2471, 0.3031], ["Ba", 0.4562, 0.2165, 0.9398], ["Al", 0.4552, 0.4835, 0.8893], ["O", 0.491, 0.4656, 0.3385], ["Ba", 0.1739, 0.2182, 0.5999], ["O", 0.454, 0.8219, 0.9413], ["O", 0.4498, 0.6381, 0.5888], ["Ba", 0.928, 0.705, 0.0694], ["O", 0.6831, 0.3141, 0.6764], ["Al", 0.0093, 0.0144, 0.6724], ["Al", 0.0464, 0.9676, 0.2356], ["O", 0.0458, 0.7907, 0.9277], ["Ba", 0.7205, 0.8686, 0.5813], ["Ba", 0.4532, 0.826, 0.711], ["O", 0.6749, 0.9709, 0.4061], ["O", 0.2786, 0.9443, 0.6693], ["Al", 0.6713, 0.4166, 0.7694], ["O", 0.4348, 0.5622, 0.7803], ["Al", 0.9212, 0.4284, 0.8839], ["Al", 0.5108, 0.3592, 0.2485], ["O", 0.3574, 0.1645, 0.4904], ["Al", 0.9702, 0.4326, 0.6282], ["O", 0.9929, 0.5399, 0.9519], ["Al", 0.3251, 0.403, 0.0763], ["O", 0.5654, 0.8268, 0.2696], ["O", 0.6016, 0.1834, 0.4559], ["O", 0.683, 0.2139, 0.9681], ["O", 0.9163, 0.2926, 0.9304], ["Ba", 0.2035, 0.641, 0.9635], ["O", 0.0563, 0.02, 0.5435], ["O", 0.7414, 0.8026, 0.0189], ["Ba", 0.4748, 0.7129, 0.118], ["O", 0.1217, 0.6806, 0.1696], ["O", 0.4587, 0.3642, 0.1184], ["O", 0.5497, 0.3883, 0.8427], ["O", 0.7811, 0.4605, 0.8582], ["Ba", 0.6394, 0.6938, 0.8698], ["O", 0.9151, 0.3098, 0.5736], ["O", 0.5312, 0.561, 0.9882], ["Al", 0.5367, 0.9197, 0.371], ["O", 0.0579, 0.0225, 0.9441], ["O", 0.7097, 0.6519, 0.5092], ["Al", 0.2197, 0.7972, 0.1975], ["O", 0.2815, 0.8326, 0.0799], ["O", 0.0701, 0.0936, 0.1679], ["O", 0.8585, 0.0803, 0.0247], ["Ba", 0.9917, 0.6525, 0.7714], ["O", 0.0949, 0.4686, 0.5664], ["Ba", 0.3066, 0.103, 0.1808], ["Ba", 0.8396, 0.1986, 0.7304], ["O", 0.7326, 0.14, 0.2729]]}, "run_times": ["r²SCAN and HSE06 on the channel in our DFT code, 2 runs (3 to 12 atoms): 8 to 30 s each on 16 vCPUs (AMD EPYC, Intel Xeon).", "melt and quench of the film with PET-MAD, 16 runs (129 atoms): 1,445 to 2,740 s each on 4 vCPUs (AMD EPYC, Intel Xeon).", "relaxation of the sheet on the film with PET-MAD and D3, 16 runs (165 atoms): 342 to 574 s each on 4 vCPUs (AMD EPYC).", "r²SCAN+rVV10 relaxation of the stack in our DFT code, 16 runs (165 atoms): 87 to 425 s each on 16 vCPUs (AMD EPYC, Intel Xeon).", "melt, quench and vibrations of the glass with PET-MAD, on its energy's gradient, 6 runs (108 atoms): 2,000 to 3,455 s each on 4 vCPUs (AMD EPYC, Intel Xeon).", "r²SCAN relaxation of the glass in our DFT code, 6 runs (108 atoms): 243 to 555 s each on 16 vCPUs (AMD EPYC, Intel Xeon).", "levels of the glass in our DFT code, once with HSE06 and twice with dielectric-dependent PBE0, 6 runs (108 atoms): 201 to 757 s each on 16 vCPUs (AMD EPYC, Intel Xeon)."]}